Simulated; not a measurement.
{"what": "The least recoil energy that knocks F off a surface, as in sputtering and in the ion step of plasma atomic layer etching", "surface": "Si(100)-(2×1), with one H on each dimer atom, then modified (H replaced by F: 4 in the cell, or 3.4 per nm²)", "kick": "It's given to the F atom, along the outward normal.", "series": "Other records change the material, its ending, the modifier, its coverage, the kicked atoms or the angle.", "method": "Born–Oppenheimer molecular dynamics in plane-wave PAW DFT, with r²SCAN in VASP, a cutoff of 400 eV and no dipole correction. It has a shifted 2×2 mesh, Gaussian smearing of 0.08 eV, whose free energy it follows, and the PAW files F, H and Si.", "search": "The kicked atoms are given one common velocity, and the rest start still, at 0 K. Velocity Verlet moves them on VASP's forces, with no thermostat and a time step that keeps each move under about 0.1 Å. As bonds stretch, the electrons are solved again from spin-polarised starts, and a lower state is taken. A trial near the threshold then goes back to about where that state became the lower. The energy that it still gains is added to the outward motion of the kicked atoms and their ligands. A trial ends once the leading atom has turned back, or has come clear, with whatever it carries, by 2.5 Å more than the covalent radii's sum and at least 4 Å, or by 0.8 Å less once it's over the whole slab and pulled by under 0.2 eV/Å. One that does neither in 1.6 ps or 700 steps, or that nears the slab's next image, counts as not leaving. One that is clear counts as leaving if it has energy to spare. That is its kinetic energy along the normal, less the binding that remains and the numerical drift of the total energy, of which a hot molecule, or one with atoms that weren't kicked, is charged only its rise's share. The binding comes from the slab and the fragment calculated apart, each neutral and as it stands. Kicks are tried until one that takes it off and one that doesn't lie within 6%. That assumes that a stronger kick never does less, which can fail where the atom runs into others or can take them with it. Where that seemed likely, a weaker kick was tried too.", "limits": "This is one site and one direction, and counts only the first flight. What leaves is taken to be neutral, and the electrons stay in their lowest state that was found. Their total spin is free to change, which a real flight may be too quick for, and would then cost more. There are no vibrations, which would spread the threshold, and no spin–orbit coupling, which would lower it for a heavy open-shell atom. It isn't the ion energy at which sputtering begins, since an ion passes on only part of its energy, and that has to be turned outwards.", "check_against_measurements": "Three thresholds in r²SCAN were checked against electron-beam damage. A threshold's largest part is the energy to free an atom, which was checked by 24 elements' cohesive energies, without zero-point or spin–orbit terms. In r²SCAN those are a mean of 0.36 eV (6%) off, and the differences between elements 0.51 eV (25%), of which 94% have the right sign. The three thresholds meet the marks that were set beforehand, but those differences miss theirs, of 20%, so a comparison between elemental solids is rough. Its bonds to other elements weren't checked.", "slab": "F₄H₂₀Si₅₆, over 118 Å². The slab was cut from the bulk crystal, with 7 atomic layers and an H-capped back. The lowest 2 layers and their H are held. Of the surface before its modification: This is the flat monohydride, whereas a wafer that was last cleaned in HF is rougher and richer in H. The modified layer is the lowest, in r²SCAN+rVV10 in our DFT code, of those that learned potentials proposed after 6,534 trial structures. A plasma leaves a layer that is less ordered, and often thicker. Its lattice is r²SCAN+rVV10's, from our DFT code. Its free atoms were relaxed in r²SCAN in VASP, to a largest force of 0.02 eV/Å.", "threshold_in_r²SCAN": {"eV": 6.71, "between_eV": [6.468, 6.824], "found": "where the spare energy vanishes, by interpolation", "the_F_leaves_just_above_it_as": "F", "ratio_to_the_frozen_removal_energy": 1.16}, "the_kicked_atoms": {"about": "In r²SCAN, before the kick. Bonds are judged by distance, up to 1.25 times the covalent radii's sum, but none is counted between a compound's cations, and only one for an H on a non-metal. Bader's charges scatter by about 0.1 e between like atoms, and divide a bond between the host's own atoms unreliably.", "kicked_mass_Da": 19.0, "depth_of_the_F_under_the_highest_atom_Å": 0.0, "bonds_to_the_rest_Å": {"F–Si": [1.62]}, "Bader_charges_e": {"the_kicked_F": -0.86, "mean_of_the_atoms_that_hold_it": {"Si": 0.78}}, "the_slab's_gap_on_these_k_points_eV": 1.56}, "frozen_removal_energy": {"about": "The energy to take the kicked atoms far away with every atom frozen, theirs and the slab's, as single points on the r²SCAN structure. The slab and the free atoms are each neutral, and each the lowest that a few starting spins led to. The other methods start from r²SCAN's electronic states, and only rVV10 has long-range dispersion. Nothing relaxes, so it's more than a desorption energy.", "eV": {"r²SCAN": 5.8, "r²SCAN+rVV10": 5.84, "PBEsol": 6.17, "RPBE": 5.58, "HSE06": 5.7}, "the_methods": "agree that it costs energy", "spread_eV": 0.59, "spread_%_of_r²SCAN's": 10.2, "moments_in_r²SCAN_μB": {"free F": 1, "the slab that is left": 1.0}}, "trials_in_r²SCAN": [{"kick_eV": 6.468, "outcome": "F comes clear, but would fall back", "after_fs": 83, "steps_calculated": 61, "highest_rise_Å": 2.97, "kinetic_energy_along_the_normal_eV": 0.27, "binding_that_remains_eV": 0.55, "spare_eV": -0.33, "gained_by_changes_of_spin_state_eV": 0.04, "drift_of_the_total_energy_%_of_the_kick": 0.7}, {"kick_eV": 6.824, "outcome": "F leaves", "after_fs": 70, "steps_calculated": 51, "highest_rise_Å": 3.09, "kinetic_energy_along_the_normal_eV": 0.73, "binding_that_remains_eV": 0.52, "spare_eV": 0.16, "gained_by_changes_of_spin_state_eV": 0.03, "drift_of_the_total_energy_%_of_the_kick": 0.6}, {"kick_eV": 8.421, "outcome": "F leaves", "after_fs": 48, "steps_calculated": 36, "highest_rise_Å": 3.07, "kinetic_energy_along_the_normal_eV": 2.58, "binding_that_remains_eV": 0.5, "spare_eV": 2.05, "gained_by_changes_of_spin_state_eV": 0.06, "drift_of_the_total_energy_%_of_the_kick": 0.3}], "the_slowest_flight_that_left": {"about": "In r²SCAN, after the kick of 6.824 eV. The rise, the kinetic energy and the pull are along the normal, for the centre of mass of the kicked atoms with any ligands that hung on them, less any that have broken away. Their moment is that within the PAW spheres, which hold only part of it.", "columns": ["fs", "rise_Å", "kinetic_energy_eV", "the_cell's_potential_energy_eV", "pull_back_eV_per_Å", "moment_μB"], "rows": [[6.76, 0.53, 5.22, 1.56, 3.92, 0.0], [14.86, 1.06, 3.35, 3.23, 3.01, 0.0], [23.86, 1.53, 2.12, 4.33, 2.24, 0.0], [35.86, 2.03, 1.35, 5.17, 1.18, 0.46], [50.86, 2.53, 0.93, 5.66, 0.55, 0.53], [67.36, 3.01, 0.75, 5.73, 0.29, 0.56]], "hardest_pull_eV_per_Å": 3.97, "at_a_rise_of_Å": 0.45, "as_F_comes_clear": {"angle_from_the_normal_deg": 18, "kinetic_energy_of_its_sideways_motion_eV": 0.08, "kinetic_energy_of_the_slab_eV": 0.32, "largest_move_of_an_atom_of_the_slab_Å": 0.45}}, "least_energy_of_a_particle_that_could_give_the_kick": {"about": "By the kinematics of one elastic head-on collision, from the r²SCAN threshold. They hold only for one direct hit from behind the atom, as by an electron that has crossed a thin foil, and aren't thresholds for a plasma's ions.", "an_ion_eV": {"He": 11.7, "Ne": 6.71, "Ar": 7.68, "Kr": 11.1, "Xe": 15.2}, "an_electron_keV": 55.1}, "tests_of_the_method": {"The frozen removal energy in r²SCAN on a Γ-centred 3×3 mesh": {"eV": 5.8, "difference_eV": 0.0, "difference_%": 0.0}}, "structure": {"about": "In Å, with atoms counted from 0.", "cell": [[10.872, 0.0, 0.0], [0.0, 10.872, 0.0], [0.0, 0.0, 24.4]], "symbols": ["Si", "Si", "Si", "Si", "Si", "Si", "Si", "Si", "Si", "Si", "Si", "Si", "Si", "Si", "Si", "Si", "H", "H", "H", "H", "H", "H", "H", "H", "H", "H", "H", "H", "H", "H", "H", "H", "Si", "Si", "Si", "Si", "Si", "Si", "Si", "Si", "Si", "Si", "Si", "Si", "Si", "Si", "Si", "Si", "Si", "Si", "Si", "Si", "H", "F", "H", "F", "Si", "Si", "Si", "Si", "Si", "Si", "Si", "Si", "Si", "Si", "Si", "Si", "Si", "Si", "Si", "Si", "Si", "Si", "Si", "Si", "F", "H", "F", "H"], "positions": [[5.436, 5.436, 2.928], [8.154, 8.154, 2.928], [5.436, 0.0, 2.928], [8.154, 2.718, 2.928], [0.0, 5.436, 2.928], [2.718, 8.154, 2.928], [0.0, 0.0, 2.928], [2.718, 2.718, 2.928], [9.513, 6.795, 4.287], [1.359, 9.513, 4.287], [9.513, 1.359, 4.287], [1.359, 4.077, 4.287], [4.077, 6.795, 4.287], [6.795, 9.513, 4.287], [4.077, 1.359, 4.287], [6.795, 4.077, 4.287], [4.63, 4.63, 2.006], [6.242, 6.242, 2.006], [7.348, 7.348, 2.006], [8.959, 8.959, 2.006], [4.632, 10.068, 2.0], [6.239, 0.804, 2.0], [7.35, 1.914, 2.0], [8.957, 3.522, 2.0], [0.804, 6.239, 2.0], [10.068, 4.632, 2.0], [3.522, 8.957, 2.0], [1.914, 7.35, 2.0], [0.806, 0.806, 2.006], [10.066, 10.066, 2.006], [1.912, 1.912, 2.006], [3.524, 3.524, 2.006], [8.172, 5.417, 5.643], [0.024, 8.129, 5.643], [8.135, 0.019, 5.643], [10.847, 2.743, 5.643], [1.363, 6.791, 7.078], [4.073, 9.516, 7.078], [1.355, 1.363, 6.922], [4.081, 4.074, 6.922], [0.0, 5.436, 8.475], [2.718, 8.154, 8.475], [0.0, 0.001, 8.242], [2.718, 2.719, 8.241], [4.151, 6.732, 9.726], [6.858, 9.44, 9.726], [4.013, 1.433, 9.725], [6.721, 4.14, 9.726], [3.232, 4.923, 10.919], [5.934, 7.655, 10.953], [2.204, 0.514, 10.919], [4.937, 3.217, 10.953], [5.299, 2.854, 12.35], [2.82, 5.334, 12.429], [5.572, 8.017, 12.35], [2.617, 0.103, 12.428], [13.608, -0.019, 5.643], [5.46, 2.693, 5.643], [13.571, -5.417, 5.643], [16.283, -2.693, 5.643], [6.798, 1.356, 7.078], [9.509, 4.081, 7.078], [6.791, -4.073, 6.922], [9.517, -1.362, 6.922], [5.436, 0.0, 8.475], [8.154, 2.718, 8.475], [5.436, -5.435, 8.242], [8.154, -2.717, 8.241], [9.587, 1.296, 9.726], [12.294, 4.004, 9.726], [9.449, -4.003, 9.725], [12.156, -1.295, 9.726], [8.668, -0.513, 10.919], [11.37, 2.219, 10.953], [7.64, -4.922, 10.919], [10.373, -2.219, 10.953], [8.053, -5.333, 12.428], [11.008, 2.581, 12.35], [8.256, -0.102, 12.429], [10.735, -2.582, 12.35]], "held_atoms": [0, 1, 2, 3, 4, 5, 6, 7, 8, 9, 10, 11, 12, 13, 14, 15, 16, 17, 18, 19, 20, 21, 22, 23, 24, 25, 26, 27, 28, 29, 30, 31], "kicked_atoms": [53], "direction_of_the_kick": [0, 0, 1], "moves_of_over_0.2_Å_by_the_end_of_the_trial_at_6.824_eV": {"Si 44": [-0.1, -0.08, 0.24], "Si 48": [-0.02, 0.02, 0.45], "F 53": [0.36, -0.38, 3.09], "Si 69": [0.08, 0.1, 0.24]}}, "run_times": ["r²SCAN relaxation in VASP (80 atoms): 399 s on 32 vCPUs (AMD EPYC).", "single point in VASP (r²SCAN), 7 runs (79 to 80 atoms): 94 to 453 s each on 32 vCPUs (AMD EPYC, Intel Xeon).", "single points of a free atom or molecule in VASP, in several spin states (r²SCAN) (1 atoms): 45 s on 16 vCPUs (AMD EPYC).", "a leg of a r²SCAN trajectory in VASP, 6 runs (80 atoms): 2,340 to 4,890 s each on 32 vCPUs (AMD EPYC, Intel Xeon).", "single points in VASP (r²SCAN, r²SCAN+rVV10, PBEsol, RPBE), 2 runs (79 to 80 atoms): 155 to 271 s each on 32 vCPUs (AMD EPYC, Intel Xeon).", "single points of a free atom or molecule in VASP, in several spin states (r²SCAN, r²SCAN+rVV10, PBEsol, RPBE) (1 atoms): 59 s on 16 vCPUs (AMD EPYC).", "r²SCAN single point in VASP, with Bader's charges by critic2 (80 atoms): 101 s on 32 vCPUs (AMD EPYC).", "single points in VASP (r²SCAN, HSE06), 2 runs (79 to 80 atoms): 684 to 1,035 s each on 32 vCPUs (AMD EPYC).", "single points of a free atom or molecule in VASP, in several spin states (r²SCAN, HSE06) (1 atoms): 47 s on 16 vCPUs (AMD EPYC)."]}